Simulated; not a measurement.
{"formula": "NiGeS", "space_group": "Pca2_1", "property": "refractive index and optical absorption", "method": {"name": "r²SCAN by independent particles, moved to HSE06's gap, without excitons, local fields, phonons or spin–orbit coupling", "program": "dft", "known_error": "In our tests on 54 crystals with direct gaps over 1.2 eV, it missed the refractive index measured below the gap by 3% on average, while Abbe numbers were about a quarter too high, and absorption near the edge was often only half the measured."}, "notes": ["The onsets share the error of HSE06's gap. In our tests on eight compounds of Cr, Fe, Co or Ni without moments, HSE06's gap was always wider than the measured one, by 0.5 to 2.3 eV, about as much as it lay above plain r²SCAN's.", "Coordinates of k are in the reciprocal axes of the conventional cell."], "caution": "The crystal's structure or ground state is in some doubt; see the notes after the results.", "values": {"refractive_index_at_long_wavelengths": 4.79, "electronic_permittivity": 22.9, "refractive_index_at_589_nm": 5.63, "refractive_index_at_589_nm_by_polarisation": {"along a": 5.33, "along b": 6.1, "along c": 5.44}, "birefringence_at_long_wavelengths": 0.03, "birefringence_at_589_nm": 0.777, "abbe_number": null, "onset_of_direct_absorption_at_1_per_μm_eV": 0.88, "onset_above_band_gap_eV": 0.49, "onset_of_direct_absorption_at_10_per_μm_eV": 1.28, "direct_absorption_at_589_nm_per_μm": 43, "efficiency_of_an_ideal_solar_cell_0.5_μm_thick_by_direct_absorption_percent": 7.4}, "structure": {"cell": {"a": 5.618, "b": 5.65, "c": 5.594}, "sites": [["Ni", "4a", 0.0058, 0.2372, 0], ["Ge", "4a", 0.1181, 0.628, 0.1143], ["S", "4a", 0.12, 0.1309, 0.3779]], "relaxed_in": "r²SCAN", "starting_structure": "a calculated one, made by putting other elements into a structure from the Materials Project or the Crystallography Open Database and relaxing it with the learned potential PET-OMat"}, "ground_state": {"method": "r²SCAN", "program": "dft", "energy_above_hull_meV_per_atom": 11, "magnetic_order": "none"}, "notes_on_the_results": {"notes": ["Every transition is moved up by 0.27 eV, which makes the least direct gap 0.58 eV, as in HSE06. The band gap in HSE06 is 0.39 eV, and without phonons nothing is absorbed between the two.", "The transition across r²SCAN's least direct gap, at a point near k = (0, 0.2, 0), is weak: its Kane energy 2|p|²/m is 0.04 eV, as a mean over polarisations (0.13 along a, 0.00 along b and 0.00 along c). The first transition at that point whose mean Kane energy is 1 eV or more lies 2.56 eV higher.", "Direct absorption that is under 1 per μm, but can still matter in a thick piece, begins at the least direct gap of 0.58 eV.", "Some polarisation reaches 1 per μm at 0.81 eV, and at 0.90 eV all of them do, a spread of 0.10 eV. By axis, it is first reached at 0.81 eV along a, 0.90 eV along b and 0.87 eV along c.", "Up to 8 eV, the mean ε₂, smoothed, has a peak of 32 at 2.4 eV.", "Light of 589 nm lies above the direct gap, so the index there is the real part of a complex one, which we haven't tested and which can change fast with the wavelength. The mean index doesn't rise from 656 nm to 486, where it is 5.43 and 4.64, so it has no Abbe number.", "Sunlight (AM1.5G) offers 67.0 mA/cm² above the band gap of 0.39 eV, of which a film 500 nm thick on a mirror, with no reflection at its front, absorbs 55.0 by direct transitions. With only the radiative loss of a perfect absorber with that gap, a film's efficiency would be 7.4%.", "The remaining notes are on the crystal's structure and ground state.", "The crystal lies 11 meV per atom above another structure of this formula, one from our own calculations in space group Pmn2_1.", "In r²SCAN, a gap as narrow as this crystal's is often half the real one, or less."]}, "run_times": {"this_property": ["HSE06 single point with band energies, 3 runs (12 atoms, 5×5×5 k-mesh): from 56 s (bands at 7 k-points) to 2.0 min (bands at 11 k-points) on 16 vCPUs (AMD EPYC), summing to 4.3 min.", "HSE06 single point (12 atoms, 5×5×5 k-mesh): 91 s on 16 vCPUs (AMD EPYC).", "r²SCAN single point with independent-particle optics, 2 runs (12 atoms, 200 k-points): 48 s (1 k-point for the optics, 35 empty bands) and 16 min (58 empty bands) on 4 vCPUs (AMD EPYC).", "Together these used 2.7 vCPU-hours."]}}